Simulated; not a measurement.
{"formula": "CaCoRuO6", "space_group": "P312", "property": "magnetic ground state among collinear orders", "method": {"name": "r²SCAN+U (U = 2.3 eV on Co)", "program": "dft", "known_error": "On oxides and halides with a U in our tests, it told rightly whether a magnet has a net moment or is an antiferromagnet in 158 of 184, missed measured ordered moments by 0.3 μB on average, and gave an order to 10 of 11 that really have none. Its competing phases and elements may have used one too. Put on one zero, their energies agreed within 0.13 meV per atom in nine of ten, but about one magnetic run in fifty ended in another state."}, "notes": ["The moments are spins alone, and a site's is that within a sphere whose radius is about 0.4 of its atom's shortest bond. That holds only a third to three quarters of a 4d or 5d ion's spin."], "caution": "Some of these results are doubtful; see the notes after them.", "structure": {"cell": {"a": 4.986, "c": 4.964}, "sites": [["Ca", "1a", 0, 0, 0], ["Co", "1d", "1/3", "2/3", 0.5], ["Ru", "1f", "2/3", "1/3", 0.5], ["O", "6l", 0.003, 0.3816, 0.7089]], "relaxed_in": "r²SCAN+U (U = 2.3 eV on Co)", "starting_structure": "a calculated one from the Alexandria database"}, "values": {"magnetic_order": "antiferromagnetic", "kind_of_order_is_decided_in_this_method": true, "net_moment_μB_per_formula_unit": 0.0, "list_of_orders": [{"order": "the ground state's order (spins opposed in all of the Ru–Ru pairs at 4.96 Å and 2/3 at 4.99 Å)", "energy_meV_per_magnetic_atom": -5.9}, {"order": "parallel spins", "energy_meV_per_magnetic_atom": 0}, {"order": "spins opposed in none of the Ru–Ru pairs at 4.96 Å and 2/3 at 4.99 Å", "energy_meV_per_magnetic_atom": 6.5}, {"order": "spins opposed in all of the Co–Ru pairs at 2.88 Å, all of the Co–Co pairs at 4.96 Å, all of the Ru–Ru pairs at 4.96 Å and none at 4.99 Å (0.9 μB on Co and 1.0 μB on Ru)", "energy_meV_per_magnetic_atom": 281}, {"order": "Co opposed to Ru (spins opposed in all of the Co–Ru pairs at 2.88 Å, none of the Co–Co pairs at 4.96 Å, none of the Ru–Ru pairs at 4.96 Å and none at 4.99 Å) (0.9 μB on Co and 1.0 μB on Ru)", "energy_meV_per_magnetic_atom": 282}]}, "ground_state": {"method": "r²SCAN+U", "program": "dft", "energy_above_hull_meV_per_atom": 72}, "notes_on_the_results": {"notes": ["By their coarse meshes of k-points, the list's energies can be several meV off.", "Spins are opposed in all of the Ru–Ru pairs at 4.96 Å and in 2/3 at 4.99 Å. The spins form alternating (101) layers, 3.3 Å apart.", "This is the lowest state found from 15 collinear starts. The list's distances and energies, per Ru, are from rougher runs with fewer k-points, on the structure relaxed from parallel spins. With the full k-points, and relaxed only where that promised a gain, this state lies 5.9 meV per Ru below parallel spins. Relaxing this order promised next to no gain, so its structure is the one to which the parallel start relaxed. The list leaves out further states, from +148 up.", "A run that starts from free atoms' orbitals, with high parallel spins, ends instead in a metal. That lies 33 meV per atom above the lowest state that a search of the orbitals finds, with both on a starting guess that a learned potential had relaxed and DFT hadn't.", "The crystal has moments on Ru, which has no U, and in our tests on such compounds so narrow a gap in r²SCAN+U was typically a seventh of HSE06's.", "The ground state leaves out spin–orbit coupling, which is strong on Ru, and can change or remove the moments, and with them the order and any gap."]}}